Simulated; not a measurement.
{"formula": "Ca2RhIr4B4", "space_group": "Fmmm", "property": "plasma frequency and Fermi velocity", "method": {"name": "r²SCAN", "program": "The DFT code and BoltzTraP2 26.3.1", "known_error": "In our tests on 28 metals, its plasma frequencies missed the measured ones by 13% in the median and were mostly too high, most of all in the magnets Fe and FeSn, at 1.7 and 2.6 times the measured."}, "notes": ["BoltzTraP2 interpolated the bands from 636 irreducible k-points. The sums over the Fermi surface are at 300 K, without spin–orbit coupling. The plasma frequency is Drude's, unscreened. All electrons are taken to have one mean free path λ, which isn't calculated. Correlations that make electrons heavier are left out."], "values": {"plasma_frequency_eV": 3.36, "rms_fermi_velocity_1e5_m_per_s": 3.89, "resistivity_times_mean_free_path_1e-16_ohm_m2": 19.5, "lowest_plasma_frequency_eV": 3.03, "highest_plasma_frequency_eV": 3.68, "resistivity_times_mean_free_path_along_best_axis_1e-16_ohm_m2": 17.2, "resistivity_times_mean_free_path_along_worst_axis_1e-16_ohm_m2": 23.0}, "structure": {"cell": {"a": 5.51, "b": 9.783, "c": 11.275}, "sites": [["Ca", "8i", 0, 0, 0.3594], ["Rh", "4a", 0, 0, 0], ["Ir", "8e", 0.25, 0.25, 0], ["Ir", "8f", 0.25, 0.25, 0.25], ["B", "16m", 0, 0.1606, 0.1311]], "relaxed_in": "r²SCAN", "starting_structure": "a calculated one from the Open Quantum Materials Database"}, "ground_state": {"method": "r²SCAN", "program": "dft", "energy_above_hull_meV_per_atom": 31, "magnetic_order": "none"}, "notes_on_the_results": {"notes": ["The plasma frequency is 3.68 eV along c, 3.33 along a and 3.03 along b, with a root mean square of 3.36. On their own k-mesh, these sums have 0.39 states per eV and atom at the Fermi level.", "The resistivity times λ is 17.2 × 10⁻¹⁶ Ω m² along c, 19.3 along a and 23.0 along b, with a harmonic mean of 19.5."]}, "run_times": {"this_property": ["r²SCAN single point with band energies, 5 runs (11 atoms, 7×7×7 k-mesh): from 9 s (bands at 99 k-points) to 16 s (bands at 320 k-points) on 16 vCPUs (AMD EPYC), summing to 60 s.", "BoltzTraP2, band interpolation and Boltzmann transport, 3 runs (11 atoms): from 8 s (5 bands, 240 irreducible k-points) to 10 s (4 bands, 636 irreducible k-points) on 4 vCPUs (Intel Xeon), summing to 27 s.", "Together these used 18 vCPU-minutes."]}}